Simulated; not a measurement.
{"formula": "Ba6In2N", "space_group": "Fm-3m", "property": "magnetic ground state among collinear orders", "method": {"name": "r²SCAN", "program": "dft", "known_error": "On metals with no moment on V to Ni or in an f shell in our tests, it told rightly whether a magnet has a net moment or is an antiferromagnet in 4 of 7, gave moments to 7 of 18 that have no magnetic order, and made weak magnets' moments several times too large. Its competing phases and elements may have used any of our builds. Put on one zero, their energies agreed within 0.13 meV per atom in nine of ten, but about one magnetic run in fifty ended in another state."}, "notes": ["The moments are spins alone, and a site's is that within a sphere whose radius is about 0.4 of its atom's shortest bond.", "r²SCAN can give a metal moments that are too large, or that the real one lacks, and can choose the wrong order."], "caution": "Some of these results are doubtful; see the notes after them.", "structure": {"cell": {"a": 11.319}, "sites": [["Ba", "24e", 0.2379, 0, 0], ["In", "8c", 0.25, 0.25, 0.25], ["N", "4a", 0, 0, 0]], "relaxed_in": "r²SCAN", "starting_structure": "a calculated one from the Alexandria database"}, "values": {"magnetic_order": "ferromagnetic", "kind_of_order_is_decided_in_this_method": true, "net_moment_μB_per_formula_unit": 2.83, "magnetisation_T": 0.091, "site_moments_μB": {"Ba": 0.05, "In": 0.36, "N": 0.05}, "spin_polarisation_at_fermi_level_percent": -59, "list_of_orders": [{"order": "parallel spins", "energy_meV_per_magnetic_atom": 0}, {"order": "spins opposed in half of the In–In pairs at 5.66 Å (0.2 μB on In)", "energy_meV_per_magnetic_atom": 5.3}, {"order": "spins opposed in 1/6 of the In–In pairs at 5.66 Å (0.2 μB on In)", "energy_meV_per_magnetic_atom": 65}, {"order": "no moments", "energy_meV_per_magnetic_atom": 127}]}, "ground_state": {"method": "r²SCAN", "program": "dft", "energy_above_hull_meV_per_atom": 1}, "notes_on_the_results": {"notes": ["By their coarse meshes of k-points, the list's energies can be several meV off.", "The polarisation is averaged over about 0.1 eV, and is negative since it favours the minority spin.", "This is the lowest state found from seven collinear starts. The list's distances and energies, per In, are from rougher runs with fewer k-points, on the structure relaxed from parallel spins. Most of the moment lies outside the spheres of the atoms that count as magnetic, so these energies aren't couplings between those atoms' spins. An order that turns over less often, as with two layers up and two down, or unevenly, as with one spin in four, lies closer to parallel spins, at +5.8 meV per In with the full k-points, but isn't counted as the best other state. At least one more order whose period is longer than the shortest in its direction lies closer too, and isn't counted either."]}}